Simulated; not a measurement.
{"formula": "CoPt2", "space_group": "I4_1/amd", "property": "magnetic moments under pressure", "method": {"name": "r²SCAN, from cells of slightly less and more volume with the shape and atoms relaxed, at 0 K", "program": "dft", "known_error": "In our tests of r²SCAN on three strongly magnetic metals, the net moment's fall with pressure was within 12% of the measured one in two of them, but three times too small in YFe₂, and in 29 crystals whose d ln m/d ln V was 1 or more, another meta-GGA found no magnetic order in half, and typically differed by a factor of two in the rest."}, "notes": ["The values leave out spin–orbit coupling.", "The remaining notes are on the crystal's structure and ground state.", "r²SCAN puts the magnetic metals Cr, Fe and Co too low in energy beside many of their compounds, so one that has been made can seem unstable, most of all where that element is among its competing phases.", "r²SCAN can give a metal moments that are too large, or that the real one lacks, and can choose the wrong order."], "caution": "Some of these results are doubtful; see the notes after them.", "values": {"log_moment_slope_with_log_volume": null, "hydrostatic_bulk_modulus_GPa": null}, "structure": {"origin_choice": 2, "cell": {"a": 3.849, "c": 22.967}, "sites": [["Co", "8e", 0, 0.25, 0.2897], ["Pt", "8e", 0, 0.25, 0.1233], ["Pt", "8e", 0, 0.25, 0.79]], "relaxed_in": "r²SCAN", "starting_structure": "a calculated one, made by putting other elements into a structure from the Materials Project or the Crystallography Open Database and relaxing it with the learned potential PET-OMat"}, "ground_state": {"method": "r²SCAN", "program": "dft", "energy_above_hull_meV_per_atom": 24, "magnetic_order": "ferromagnetic"}, "notes_on_the_results": {"notes": ["Those differ slightly, which adds to the error of any difference between the runs, and can by itself fail a check.", "Under pressure the cell's shape doesn't follow smoothly, so the numbers that follow may be far off, and don't count as results. With 2% less and more volume (steps of 0.02 in ln V), and the shape and atoms relaxed, in the same magnetic order, the pressure changes by +4.72 and −5.88 GPa, which is a bulk modulus of 265 GPa. Each 1% of volume changes a by 0.35% and c by 0.31%. The integral of the spin density's size, which is 1.03 μB per atom, changes by −0.25% when squeezed and by +3.39% when stretched. Those make no single slope, as where the spin state changes. The squeezed side alone gives a d ln m/d ln V of 0.12 and the stretched side 1.70, and neither counts as a result.", "Its elastic constants didn't settle whether the structure is mechanically stable, and these results are for it with its symmetry kept.", "The remaining notes are on the crystal's structure and ground state.", "The crystal lies 24 meV per atom above another structure of this formula, one from Alexandria in space group I4/mmm."]}, "run_times": {"this_property": ["r²SCAN relaxation in a fixed cell, 5 runs (12 atoms, 675 k-points, spin-polarised): from 35 s (3 steps) to 52 s (4 steps) on 16 vCPUs (AMD EPYC), summing to 3.6 min.", "r²SCAN relaxation in a fixed cell, 2 runs (12 atoms, 675 k-points, spin-polarised, 5 steps): 3.4 to 4.0 min each on 16 vCPUs (AMD EPYC).", "Together these used 2.9 vCPU-hours."]}}